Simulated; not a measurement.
{"formula": "VPd5Pt4", "space_group": "C2/m", "property": "orbital make-up of the electronic states", "method": {"name": "r²SCAN, with Löwdin's projections of the states", "program": "our DFT code", "known_error": "In our tests on 61 crystals, our DFT code and VASP agreed within 0.05 eV on a centre and 1 point on a share nine times in ten, but another choice of orbitals often changes a share by 10 to 60% of itself, and typically moves a centre by 0.1 eV, or by 0.3 for an early metal's d and 0.7 for a metal's p."}, "notes": ["Our DFT code projects the states on free atoms' orbitals, made orthogonal by Löwdin's method, and our own script averages over energy, so counts and shares are approximate.", "A shell's centre is the mean energy of the middle 80% of its filled states, over all its element's atoms, and its marks are the means around their 10% and 90% points. Its count includes its share of the bonds, so a formally empty shell has one too.", "Energies are from the Fermi level, and states are counted down to −12 eV, or −17 for V 3d. A shell may have gaps between its marks, so its centre is a mean and needn't be a level. Weight in a distant band can pull a mark far out, and the centre too.", "Densities of states are of both spins, and are converged to about 5%, except beside narrow peaks and in dips. Those at the Fermi level are averaged over about 0.1 eV, so beside a steep edge they take in its tail.", "The rest of the states lies in shells that aren't named, such as most elements' outer s, or in no orbital, as between the atoms. Most metals' empty p shells aren't projected on, so their neighbours' counts and shares take in part of that weight.", "These states are calculated without spin–orbit coupling, which would split Pt 5d.", "The remaining notes are on the crystal's structure and ground state.", "r²SCAN can give a metal moments that are too large, or that the real one lacks, and can choose the wrong order."], "values": {"filled_shells": {"V 3d": {"electrons_per_atom": 3.7, "centre_eV": -2.28, "lower_mark_eV": -5.2, "upper_mark_eV": -0.4}, "Pd 4d": {"electrons_per_atom": 9.3, "centre_eV": -2.69, "lower_mark_eV": -5.0, "upper_mark_eV": -0.6}, "Pt 5d": {"electrons_per_atom": 8.9, "centre_eV": -3.5, "lower_mark_eV": -5.8, "upper_mark_eV": -0.8}}, "states_at_the_fermi_level_per_eV_per_atom": 0.94, "mean_states_per_eV_per_atom_in_ranges_from_the_fermi_level": {"−1.5 to 0 eV": 1.4, "−0.3 to 0 eV": 1.39, "0 to 0.3 eV": 0.76, "0 to 1.5 eV": 0.65}, "shares_at_the_fermi_level_percent": {"Pd 4d": 46, "Pt 5d": 39, "V 3d": 7, "the rest": 8}, "states_at_the_fermi_level_per_eV_per_atom_of_its_element": {"V 3d": 0.61, "Pd 4d": 0.87, "Pt 5d": 0.91}}, "structure": {"cell": {"a": 14.314, "b": 2.757, "c": 7.816, "beta": 105.32}, "sites": [["V", "2a", 0, 0, 0], ["Pd", "2c", 0, 0, 0.5], ["Pd", "4i", 0.1988, 0, 0.6008], ["Pd", "4i", 0.4042, 0, 0.1931], ["Pt", "4i", 0.1986, 0, 0.097], ["Pt", "4i", 0.4016, 0, 0.711]], "relaxed_in": "r²SCAN", "starting_structure": "a calculated one from the Alexandria database"}, "ground_state": {"method": "r²SCAN", "program": "our DFT code", "energy_above_hull_meV_per_atom": 17, "magnetic_order": "antiferromagnetic"}, "notes_on_the_results": {"notes": ["Within 1.5 eV of the Fermi level the density of states, per eV and atom and averaged over about 0.1 eV, is highest (1.56) at −0.30 eV. Within 1.5 eV of the Fermi level it is lowest (0.48) at +1.25 eV."]}, "run_times": {"this_property": ["Our DFT code, r²SCAN single point with density of states (20 atoms, 175 k-points, 1,080-point k-mesh for the density of states, spin-polarised): 8.0 min on 16 vCPUs (AMD EPYC)."]}}